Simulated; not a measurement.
{"what": "the C 1s and Si 2p XPS lines at a defect", "defect": "interstitial H", "place": "3.8 Å into the 4H-SiC from interface 2, 4H-SiC(11-20) under nitrided SiO₂", "stack": "nitrided SiO₂ on 4H-SiC(11-20)", "series": ["XPS lines: interstitial H in a stack of nitrided SiO₂ on 4H-SiC(11-20), by its depth at interface 2, 4H-SiC(11-20) under nitrided SiO₂"], "model": "The clean cell has 251 atoms and is 10.7 × 10.1 Å in the plane. It repeats 15 Å of 4H-SiC and 12 Å of amorphous SiO₂, with no vacuum. In the plane the 4H-SiC has r²SCAN's lattice constant (a = 3.078 Å). The film is one small, fully bonded network of about 2.3 g/cm³, which stands in for the glass. Each face has seven Si–O and one C–Si bonds to the film, with six threefold N atoms in place of C. The cell is one of 48 networks that were annealed by switching bonds under a model of springs, with four H atoms on chosen sorts of site. The learned potential PET-MAD relaxed the lowest, and r²SCAN chose among eight for a low energy, a clean gap, a small field in the channel and a usual density. The cell was aged until 47 anneals and pushes with PET-MAD proposed nothing that r²SCAN put 0.01 eV lower. r²SCAN then relaxed its atoms and its period. A real interface has many local structures, and this is only one.", "method": "XPS binding energies by ΔSCF in VASP 6.6.1, with plane waves to 420 eV and PAW potentials, in the screened hybrid HSE06, the meta-GGA r²SCAN and the GGA PBEsol, each self-consistent. A binding energy is the total energy with one core electron taken from one atom, less the ground state's, with the atoms held. The valence electrons relax about the hole. The hole is spherical and has no spin, and the other core electrons are frozen, so there are no multiplets, spin–orbit splittings, satellites or widths. The structures were relaxed beforehand in our DFT code's HSE06. The runs have the one k-point (¼, ¼, ¼). The electron leaves the cell, and the hole's periodic images are removed by this study's own solution of Komsa and Pasquarello's model, with the layers' calculated optical permittivities. That leaves a lone hole at its nearest interface, with the thick layer on each side going on for ever, and with any layer of under 8.5 Å between them as it is. No layer has free carriers. The defect has the lowest form that a search found near its site, from starts that were built by rule or proposed by learned potentials. It's named as it was built, and its bonds show what it became. Only a few of the added and near atoms have a hole. Most near ones were picked for a bond to an added atom or for the largest change of their potential in our DFT code, so they aren't typical. Each charge has the spin that a search for lower electronic states found in our DFT code, and keeps it with the hole. Of the charges that stayed at the defect, those given are up to three that HSE06 has lowest as the Fermi level crosses the gap of 4H-SiC, with the one at its top, and the neutral one of a bare O vacancy. None under −4 was tried, and those over +4 only for some impurities and added protons. The defect's own images are removed by that model too, with static permittivities, and its cell is lined up with the clean stack at the far atoms. The PAW files are C, H, N, O and Si_GW. VASP's warning from BRMIX comes once, as a charged cell's run starts from neutral atoms' densities, and is harmless there. Where mixing didn't settle, a run went on by direct minimisation, and any error from FEXCP is that first try's.", "known_errors": "Against measurements, this study's HSE06 values (r²SCAN's at metals) were off on average by 0.32 eV (28.4%) in 55 shifts of atoms at interfaces or defects (with the right sign in 50 of the 51 of 0.3 eV or more), 0.33 eV (12.1%) in 16 shifts between layers (with the right sign in 16 of the 16 of 0.3 eV or more) and 0.42 eV (42% of a typical shift of 1 eV) in 38 lines counted from another element's or from a metal's Fermi level. Our marks are 25% with nine right signs in ten for each of the first two groups, and 0.5 eV for the third. By those, the first misses. Without GeO₂'s values, whose miss led us to change Ge's PAW file, the first group was 0.29 eV (26.6%) off, and the first misses. 49 more measured values have no calculated one. A measured peak's assignment to a bonding is itself often inferred, and some were measured on another shell, as Ga's and Ge's 3d. Of the shifts in the first two groups, Si's 36 were 0.20 eV (10.8%) off. As a test of the frozen core, HSE06's shifts between gas molecules were set against all-electron ΔSCF in PySCF: C 1s was, on average over 6 shifts, 0.09 eV (2%) off, mostly too large; Si 2p was, on average over 5 shifts, 0.26 eV (12%) too large. In r²SCAN, a cell of twice the area moved six shifts in three clean stacks by up to 0.04 eV (4% of a shift of 1 eV), and a 4 × 4 mesh of k-points by up to 0.01. A shift between two layers includes this model's interface dipole. Its error can only be judged from the band offsets, which have the functional's own error too. Over this study's defects the size checks average 0.02, 0.03 and 0.07 eV at charges 0, ±1 and ±2 (about 9, 3 and 6% of the initial-state changes), though far-reaching forms have none. At ±3 and ±4, where few have one, the correction for the defect's images averages 0.4 eV (25%). No higher charge has one, so those are the least sure. ", "conventions": "A shift is positive where the binding energy is higher, and counts from a layer's mean line in the clean stack: C 1s and Si 2p from that of the 4H-SiC. A mean line is that of the layer's regular inner atoms, with their mean initial state and the mean screening of up to three of them. A shift's initial-state part is that of the core's Kohn–Sham level in the ground state, and its final-state part is the rest, which comes from how the hole is screened. Each binding energy is calculated as a difference from the same line in a gas, and put on an absolute scale by the measured C 1s at 290.91 eV in CH₄ (as given in Huang, J. Chem. Theory Comput., 20, 7990, 2024) and Si 2p at 107.3 eV in SiH₄ (as given in Ozaki, arXiv:1607.05544, 2016). A shift uses no measured value. The valence edge of 4H-SiC is its bulk's, at the layer's middle in the clean stack, in each functional's own bands, and a crystal's includes spin–orbit coupling. Its distance from this cell's last filled level is our DFT code's, with r²SCAN's for PBEsol. A measurement from the Fermi level is higher by that level's height over the edge. An IAO charge is an atom's charge in our DFT code's intrinsic atomic orbitals, in HSE06, without the hole. Atoms keep their numbers in the clean stack. A depth counts from the plane that divides two layers, which an interface's own atoms can lie on either side of. Both interfaces are 4H-SiC(11-20) under nitrided SiO₂. Added atoms follow the last. A change is an atom's binding energy with the defect, less its own in the clean stack. Places in Å count from the defect's centre, with z across the layers. A size check is what a cell of twice the area, relaxed again, would add to a line's initial-state part, going by the potential at that atom in our DFT code's HSE06. The values don't include it.", "mean_lines_of_the_clean_stack": [{"line": "Si 2p", "layer": "4H-SiC", "inner_atoms": 48, "of_which_a_hole_counts_in_the_mean": 1, "shift_eV": "the zero", "Si 2p binding energy from the valence edge of 4H-SiC, eV": {"HSE06": 99.26, "r²SCAN": 99.61, "PBEsol": 99.83}, "standard_deviation_of_their_initial_state_shifts_in_PBEsol_eV": 0.07, "slope_of_the_layer's_initial_state_shifts_along_z_in_PBEsol_eV_per_nm": 0.0, "part of the line that is screening by the other layers, in the continuum model, eV": 0.04}, {"line": "C 1s", "layer": "4H-SiC", "inner_atoms": 48, "of_which_a_hole_counts_in_the_mean": 1, "shift_eV": "the zero", "C 1s binding energy from the valence edge of 4H-SiC, eV": {"HSE06": 281.51, "r²SCAN": 281.8, "PBEsol": 282.26}, "standard_deviation_of_their_initial_state_shifts_in_PBEsol_eV": 0.06, "slope_of_the_layer's_initial_state_shifts_along_z_in_PBEsol_eV_per_nm": 0.0, "part of the line that is screening by the other layers, in the continuum model, eV": 0.04}, {"line": "Si 2p", "layer": "amorphous SiO₂", "inner_atoms": 16, "of_which_a_hole_counts_in_the_mean": 3, "shift_eV": {"HSE06": 2.8, "r²SCAN": 2.86, "PBEsol": 2.62}, "Si 2p binding energy from the valence edge of 4H-SiC, eV": {"HSE06": 102.06, "r²SCAN": 102.47, "PBEsol": 102.45}, "standard_deviation_of_their_initial_state_shifts_in_PBEsol_eV": 0.14, "slope_of_the_layer's_initial_state_shifts_along_z_in_PBEsol_eV_per_nm": 0.04, "part of the line that is screening by the other layers, in the continuum model, eV": -0.16}], "the_same_atoms_in_the_clean_stack": [{"atom": "C18", "place": "2.2 Å into the 4H-SiC from interface 2", "bonds_angstrom": {"Si5": 1.856, "Si25": 1.869, "Si17": 1.881, "Si37": 1.897}, "iao_charge": -1.12, "C 1s shift, eV": {"HSE06": 0.01, "r²SCAN": 0.01, "PBEsol": 0.0}, "parts_of_PBEsol's_shift_eV": {"initial_state": -0.16, "final_state": 0.16}}, {"atom": "Si39", "place": "3.7 Å into the 4H-SiC from interface 2", "bonds_angstrom": {"C38": 1.882, "C58": 1.891, "C40": 1.899, "C26": 1.926}, "iao_charge": 1.04, "Si 2p shift, eV": {"HSE06": 0.15, "r²SCAN": 0.14, "PBEsol": 0.14}, "parts_of_PBEsol's_shift_eV": {"initial_state": 0.13, "final_state": 0.01}}, {"atom": "Si37", "place": "3.8 Å into the 4H-SiC from interface 2", "bonds_angstrom": {"C50": 1.875, "C44": 1.889, "C38": 1.893, "C18": 1.897}, "iao_charge": 1.06, "Si 2p shift, eV": {"HSE06": 0.04, "r²SCAN": 0.03, "PBEsol": 0.03}, "parts_of_PBEsol's_shift_eV": {"initial_state": -0.01, "final_state": 0.04}}], "with_the_defect": [{"charge": "+1", "net_spin_moment_mu_B": 0, "Fermi levels at which our DFT code's HSE06 has it lowest of the charges that stayed at the defect, in eV over the valence edge of 4H-SiC where that layer comes nearest, in a gap of 3.13 eV": [0.0, 1.81], "place": "3.3 Å into the 4H-SiC from interface 2", "new_bonds_angstrom": {"C18–H252": 1.11, "Si37–H252": 1.79}, "atoms_with_a_hole": [{"atom": "C18", "which": "bonded to the added H", "place": "2.3 Å into the 4H-SiC from interface 2", "bonds_angstrom": {"H252": 1.108, "Si17": 1.917, "Si5": 1.924, "Si25": 1.926}, "iao_charge": -1.07, "C 1s shift, eV": {"HSE06": 1.67, "r²SCAN": 1.69, "PBEsol": 1.53}, "parts_of_PBEsol's_shift_eV": {"initial_state": 1.39, "final_state": 0.14}, "change_eV": {"HSE06": 1.66, "r²SCAN": 1.67, "PBEsol": 1.52}, "parts_of_PBEsol's_change_eV": {"initial_state": 1.55, "final_state": -0.03}, "size_check_eV": 0.0}, {"atom": "Si39", "which": "3.4 Å from the defect's centre", "place": "3.7 Å into the 4H-SiC from interface 2", "bonds_angstrom": {"C58": 1.881, "C38": 1.893, "C40": 1.896, "C26": 1.936}, "iao_charge": 1.04, "Si 2p shift, eV": {"HSE06": 0.67, "r²SCAN": 0.65, "PBEsol": 0.6}, "parts_of_PBEsol's_shift_eV": {"initial_state": 0.6, "final_state": 0.0}, "change_eV": {"HSE06": 0.53, "r²SCAN": 0.51, "PBEsol": 0.47}, "parts_of_PBEsol's_change_eV": {"initial_state": 0.48, "final_state": -0.01}, "size_check_eV": 0.01}, {"atom": "Si37", "which": "bonded to the added H", "place": "3.9 Å into the 4H-SiC from interface 2", "bonds_angstrom": {"H252": 1.793, "C44": 1.834, "C38": 1.843, "C50": 1.865}, "iao_charge": 1.11, "Si 2p shift, eV": {"HSE06": 1.2, "r²SCAN": 1.14, "PBEsol": 1.05}, "parts_of_PBEsol's_shift_eV": {"initial_state": 1.09, "final_state": -0.04}, "change_eV": {"HSE06": 1.16, "r²SCAN": 1.11, "PBEsol": 1.02}, "parts_of_PBEsol's_change_eV": {"initial_state": 1.09, "final_state": -0.07}, "size_check_eV": 0.01}], "near_atoms_angstrom": {"H252": [0.0, 0.0, 0.0], "C18": [-0.33, 0.14, -1.05], "Si37": [-1.43, 0.92, 0.56], "Si25": [1.47, 0.82, -1.14], "C50": [-0.44, 0.22, 1.98], "Si17": [-0.45, -1.77, -1.13], "C36": [2.25, 0.22, 0.45], "Si57": [1.36, 0.85, 1.99], "Si49": [-0.45, -1.69, 1.99], "C34": [-1.33, -2.31, 0.43], "Si35": [2.23, -1.69, 0.46], "C22": [1.32, -2.33, -1.09], "Si5": [-1.34, 0.91, -2.5], "C38": [-1.34, 2.75, 0.45], "C44": [-3.13, 0.22, 0.46], "C26": [1.36, 2.7, -1.18], "C54": [1.33, -2.31, 1.98], "Si39": [0.46, 3.34, 0.41]}, "PBEsol's initial-state changes of the near atoms' lines, with no hole, eV": {"C18 1s": 1.55, "Si37 2p": 1.09, "Si25 2p": 0.77, "C50 1s": 0.7, "Si17 2p": 0.67, "C36 1s": 0.57, "Si57 2p": 0.5, "Si49 2p": 0.47, "C34 1s": 0.52, "Si35 2p": 0.44, "C22 1s": 0.49, "Si5 2p": 1.01, "C38 1s": 0.61, "C44 1s": 0.59, "C26 1s": 0.52, "C54 1s": 0.41}}, {"charge": "−1", "net_spin_moment_mu_B": 0, "Fermi levels at which our DFT code's HSE06 has it lowest of the charges that stayed at the defect, in eV over the valence edge of 4H-SiC where that layer comes nearest, in a gap of 3.13 eV": [1.81, 3.13], "place": "3.7 Å into the 4H-SiC from interface 2", "new_bonds_angstrom": {"Si25–H252": 1.82, "Si37–H252": 1.83, "Si39–H252": 1.74}, "atoms_with_a_hole": [{"atom": "C18", "which": "2.2 Å from the defect's centre", "place": "2.2 Å into the 4H-SiC from interface 2", "bonds_angstrom": {"Si5": 1.835, "Si17": 1.855, "Si25": 1.88, "Si37": 1.907}, "iao_charge": -1.13, "C 1s shift, eV": {"HSE06": -0.69, "r²SCAN": -0.68, "PBEsol": -0.62}, "parts_of_PBEsol's_shift_eV": {"initial_state": -0.76, "final_state": 0.14}, "change_eV": {"HSE06": -0.7, "r²SCAN": -0.69, "PBEsol": -0.62}, "parts_of_PBEsol's_change_eV": {"initial_state": -0.6, "final_state": -0.02}, "size_check_eV": 0.02}, {"atom": "Si39", "which": "bonded to the added H", "place": "3.7 Å into the 4H-SiC from interface 2", "bonds_angstrom": {"H252": 1.744, "C38": 1.893, "C58": 1.907, "C26": 1.939, "C40": 1.967}, "iao_charge": 1.03, "Si 2p shift, eV": {"HSE06": -0.5, "r²SCAN": -0.49, "PBEsol": -0.46}, "parts_of_PBEsol's_shift_eV": {"initial_state": -0.4, "final_state": -0.06}, "change_eV": {"HSE06": -0.64, "r²SCAN": -0.63, "PBEsol": -0.59}, "parts_of_PBEsol's_change_eV": {"initial_state": -0.53, "final_state": -0.06}, "size_check_eV": 0.01}, {"atom": "Si37", "which": "bonded to the added H", "place": "3.8 Å into the 4H-SiC from interface 2", "bonds_angstrom": {"H252": 1.83, "C50": 1.886, "C38": 1.902, "C18": 1.907, "C44": 1.942}, "iao_charge": 1.06, "Si 2p shift, eV": {"HSE06": -0.56, "r²SCAN": -0.56, "PBEsol": -0.52}, "parts_of_PBEsol's_shift_eV": {"initial_state": -0.5, "final_state": -0.02}, "change_eV": {"HSE06": -0.6, "r²SCAN": -0.59, "PBEsol": -0.55}, "parts_of_PBEsol's_change_eV": {"initial_state": -0.49, "final_state": -0.06}, "size_check_eV": 0.01}], "near_atoms_angstrom": {"H252": [0.0, 0.0, 0.0], "Si39": [-0.02, 1.74, -0.01], "Si25": [0.87, -0.68, -1.45], "Si37": [-1.72, -0.63, 0.02], "Si57": [0.85, -0.63, 1.51], "C58": [0.9, 1.27, 1.59], "C18": [-0.88, -1.34, -1.54], "C38": [-1.85, 1.26, 0.02], "C26": [0.9, 1.23, -1.64], "C36": [1.82, -1.31, 0.05], "C50": [-0.92, -1.31, 1.59], "Si5": [-1.81, -0.62, -2.95], "N6": [-1.74, 1.15, -2.86], "Si27": [2.64, 1.89, -1.53], "Si59": [2.66, 1.87, 1.56], "Si7": [-0.11, 1.8, -3.12], "Si19": [-2.67, 1.86, -1.55]}, "PBEsol's initial-state changes of the near atoms' lines, with no hole, eV": {"Si39 2p": -0.53, "Si25 2p": -0.55, "Si37 2p": -0.49, "Si57 2p": -0.48, "C58 1s": -0.63, "C18 1s": -0.6, "C38 1s": -0.63, "C26 1s": -0.64, "C36 1s": -0.58, "C50 1s": -0.55, "Si5 2p": -0.46, "N6 1s": -0.44, "Si27 2p": -0.45, "Si59 2p": -0.43, "Si7 2p": -0.48, "Si19 2p": -0.48}}], "agreement_of_the_functionals_on_the_changes": {"margin": 0.1, "all methods": {"on_each_atom's_sign": {"agree": 6, "disagree": 0}, "on_each_pair's_order": {"agree": 12, "disagree": 0, "too_close_to_tell": 3}}, "r²SCAN against HSE06": {"on_each_atom's_sign": {"agree": 6, "disagree": 0}, "on_each_pair's_order": {"agree": 12, "disagree": 0, "too_close_to_tell": 3}, "mean_difference": -0.005, "mean_absolute_difference_as_percent_of_the_mean_size": 2.1, "mean_absolute_difference_in_changes_between_atoms_as_percent_of_their_mean_size": 2.1}, "PBEsol against HSE06": {"on_each_atom's_sign": {"agree": 6, "disagree": 0}, "on_each_pair's_order": {"agree": 12, "disagree": 0, "too_close_to_tell": 3}, "mean_difference": -0.0267, "mean_absolute_difference_as_percent_of_the_mean_size": 9.8, "mean_absolute_difference_in_changes_between_atoms_as_percent_of_their_mean_size": 9.7}}, "median minutes for one hole on 32 CPUs, with each functional starting from the last one's orbitals": {"PBEsol": 2.2, "r²SCAN": 2.9, "HSE06": 12.7}, "run_times": ["single points of the ground state in VASP, in PBEsol, then r²SCAN, then HSE06, 3 runs (251 to 252 atoms): 1,136 to 1,781 s each on 32 vCPUs (AMD EPYC).", "single points with a core hole in VASP, in PBEsol, then r²SCAN, then HSE06, 14 runs (251 to 252 atoms): 838 to 1,467 s each on 32 vCPUs (AMD EPYC, Intel Xeon)."]}